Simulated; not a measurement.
{"title": "Cl* + H* → HCl(g), at the two atoms of one dimer (Si–Cl and Si–H) on Ge(001)-2×1, with its top layer of Si", "sort": "recombinative desorption", "process": "epitaxy on Ge from the vapour, or its doping, pretreatment or contamination", "equation": "Cl* + H* → HCl(g)", "surface": "Ge(001)-2×1, with its top layer of Si: rows of dimers, eight to a cell. It is clean but for the reacting site. The site is the two atoms of one dimer (Si and Si), of which the first bears Cl and the second H. In the equation, * marks a group on the surface.", "series": [{"series": "recombinative desorption, as the top layers change (reaction: Cl* + H* → HCl(g); crystal: Ge; face: (001)-2×1; cover of the other sites: none; site: the two atoms of one dimer)", "what_changes": "the top layers", "here": "with its top layer of Si, at the two atoms of one dimer (Si–Cl and Si–H)"}, {"series": "recombinative desorption, as the reaction changes (crystal: Ge; face: (001)-2×1; cover of the other sites: none; site: the two atoms of one dimer; top layers: with its top layer of Si)", "what_changes": "the reaction", "here": "Cl* + H* → HCl(g), at the two atoms of one dimer (Si–Cl and Si–H)"}, {"series": "recombinative desorption, as the cover of the other sites changes (reaction: Cl* + H* → HCl(g); crystal: Ge; face: (001)-2×1; top layers: with its top layer of Si; at the two atoms of one dimer (Si–Cl and Si–H))", "what_changes": "the cover of the other sites", "here": "none"}, {"series": "recombinative desorption, as the site changes (reaction: Cl* + H* → HCl(g); crystal: Ge; face: (001)-2×1; cover of the other sites: none; top layers: with its top layer of Si)", "what_changes": "the site", "here": "at the two atoms of one dimer (Si–Cl and Si–H)"}], "method": {"slab": "The slab has 7 atomic layers, and was built at the bulk's r²SCAN+rVV10 lattice constants. Its lowest two layers are held, as is the underside's ending of H. The top's reconstruction and cover were chosen, and weren't tested against others. For this record DFT relaxed all but the 64 held atoms of the slab's 146 (Ge₉₆Si₁₆H₃₃Cl), in a periodic cell of 16.00 by 16.00 Å at 90° (2.56 nm²) that is 25 Å high.", "dft": "Plane-wave PAW DFT in our DFT code, with a cutoff of 510 eV (around which the plane waves fade out), the single k-point (0.25, 0.25), Gaussian smearing of 0.02 eV and a dipole correction. Each gas is one molecule in a box, at the same cutoff. Structures were converged on r²SCAN+rVV10's own forces, to 0.03 eV/Å unless a doubt says otherwise, by our optimiser, in which a learned potential only chooses the next point. Each energy is then a single point with a search for lower electronic states, magnetic ones included. The values in HSE06-D3(BJ), rev-vdW-DF2 and RPBE are such single points on r²SCAN+rVV10's structures, and not those methods' own minima or saddles. RPBE has no dispersion term, so can put a state that dispersion binds, as it does a large adsorbed molecule, far too high.", "search": "Paths were searched with the potential PET-MAD (PET-MAD-S 1.6, learned from r²SCAN without spin), with D3(BJ) added. From 3 choices of reacting atoms it relaxed 96 poses with the bonds half made, tried to climb from 5 of them to saddles, and drove the bonds from 10 other starts, and found 6 paths, repeats included. 2 of the lowest paths were then tried in DFT. The record gives one that runs downhill from the gas if there is one, and otherwise the lowest, preferring those without side reactions. A lower path, or another reaction altogether, may exist.", "zero_point_terms": "They are harmonic, from the vibrations of 8 atoms at and around the reacting bonds, with all the others held. Each is for r²SCAN+rVV10's own states, and needn't suit a method whose value is between others."}, "known_errors": ["This sort of step missed our check against measurements. Against 6 measured barriers to the desorption of H₂ from Si, Ge and diamond, and of HCl and HBr from Ge, with zero-point terms added and the lowest of our mechanisms for each, r²SCAN+rVV10 was off by 0.33 eV on average (15% of their mean size), and too high in 4. On the same structures the error was 0.34 eV (15%) in HSE06-D3(BJ), 0.43 eV (19%) in rev-vdW-DF2, 0.49 eV (21%) in RPBE. Of 8 differences over 0.3 eV between those cases, r²SCAN+rVV10 had the right sign in 8, and was off by 0.63 eV (39%) on average. Most of the references rest on desorption peaks with an assumed prefactor, and are uncertain by about 15%. The largest misses, on diamond, are each for one mechanism. ", "In 94 random steps of this kind, a second search with two to four times the tries found a path more than 0.1 eV lower, or one with no barrier, in 6, where barriers averaged 1.0 eV. Six slower ones hadn't ended, and neither search can find a mechanism that wasn't among its routes.", "On our structures, mostly of non-metals, VASP's single points repeated 133 of r²SCAN+rVV10's barriers to 0.008 eV on average (1% of their mean size), and 159 reaction energies to 0.012 eV (1%). A finer k-mesh moved such values by under 0.01 eV on average (under 1%), and by 0.17 eV at most.", "Energies are electronic ones, extrapolated to no smearing, with no zero-point, thermal or entropy terms and no spin–orbit coupling. They hold for this slab and coverage, and the slab's size wasn't varied for this case."], "reacting_bonds": {"site_and_mechanism": "the two groups join and leave", "bonds_to_form": ["Cl146–H145"], "bonds_to_break": ["Si12–H145"], "pairs_that_the_search_drew_together": ["Si12–Cl146"], "bonds_free_to_break_or_stay": ["Si11–Cl146"]}, "outcome": "No saddle was found. The path rose to a shallow minimum 2.79 eV above its start. So as far as it was followed, the step needs only the rise to the products apart. The rest of the way to the gas wasn't calculated.", "values": [{"quantity": "rise with no saddle", "definition": "The energy of the products apart less that of the surface before the step. r²SCAN+rVV10 found no saddle on the way. The other methods didn't test for one.", "eV": {"r²SCAN+rVV10": 2.95, "HSE06-D3(BJ)": 2.85, "rev-vdW-DF2": 2.62, "RPBE": 2.32}, "agreement": "The slab's 3 methods with dispersion span 0.33 eV, or 11% of r²SCAN+rVV10's value.", "zero_point_term_to_add_eV": {"r²SCAN+rVV10": -0.08}}, {"quantity": "reaction energy", "definition": "The energy of the products apart less that of the surface before the step. It's negative where the step releases energy. The surface after is the lowest of 3 relaxed forms.", "eV": {"r²SCAN+rVV10": 2.95, "HSE06-D3(BJ)": 2.85, "rev-vdW-DF2": 2.62, "RPBE": 2.32}, "agreement": "The slab's 3 methods with dispersion agree on the sign, and span 0.33 eV, or 11% of r²SCAN+rVV10's value. RPBE, without dispersion, has the same sign as r²SCAN+rVV10.", "zero_point_term_to_add_eV": {"r²SCAN+rVV10": -0.08}}, {"quantity": "reaction energy before anything leaves", "definition": "The energy of the path's end less that of the surface before the step.", "eV": null, "withheld_because": ["At the path's end three neighbouring dimers tilt alike, unlike those of the surface after the step."]}, {"quantity": "desorption energy of what leaves", "definition": "The energy of the products apart less that of the path's end. It includes the surface's relaxation afterwards, and no barrier to it was searched for.", "eV": null, "withheld_because": ["At the path's end three neighbouring dimers tilt alike, unlike those of the surface after the step."]}], "states": {"about": "All of these are r²SCAN+rVV10's, unless a key names another method. An atom's number is its place in the cell, and a bonded neighbour is any atom within about 1.3 times the sum of the covalent radii, which at a saddle can be a mere contact. Energies count from the surface before the step, with any arriving gas far away. Stiff vibrations are the harmonic ones above 1300 cm⁻¹, of the atoms around the reacting bonds alone. Bader's charges are left out where their basins were doubtful, and on a slab with covalent bonds between like atoms, where their signs can mislead. Löwdin's are on another scale, and are too positive by the electrons that their orbitals miss, as their mean shows. A slab's gap and edges are those of the whole thin slab at its k-points, surface states and underside included, so they aren't the material's own. Those points omit Γ, so they can overstate even the slab's gap, and serve only to compare states. Where a molecule has no bound empty level, its LUMO is a state of its box. The dipole is the whole cell's, and is positive where its positive end is on top.", "in_order": [{"state": "the surface before the step", "is": "a minimum", "energy_eV": 0.0, "lengths_Å": {"Cl146–H145": 3.61, "Si12–H145": 1.49, "Si12–Cl146": 3.69, "Si11–Cl146": 2.08}, "stiff_vibrations_per_cm": [2168], "bonded_neighbours_Å": {"Si11": "Cl146 2.08, Si12 2.41, Ge27 2.42, Ge23 2.42", "Si12": "H145 1.49, Si11 2.41, Ge24 2.42, Ge28 2.42", "H145": "Si12 1.49", "Cl146": "Si11 2.08"}, "loewdin_charges_e": {"Si11": 0.43, "Si12": 0.18, "H145": -0.03, "Cl146": -0.23, "mean of all atoms": 0.03}, "gap_eV": {"r²SCAN+rVV10": 0.51, "HSE06-D3(BJ)": 0.86}, "band_edges_from_the_vacuum_eV": {"r²SCAN+rVV10": {"highest_filled": -5.26, "lowest_empty": -4.75}, "HSE06-D3(BJ)": {"highest_filled": -5.4, "lowest_empty": -4.55}}, "dipole_e_Å": -0.49}, {"state": "the path's start", "is": "a minimum", "energy_eV": 0.0, "lengths_Å": {"Cl146–H145": 3.61, "Si12–H145": 1.49, "Si12–Cl146": 3.7, "Si11–Cl146": 2.08}}, {"state": "the path's end", "is": "a minimum", "energy_eV": 2.79, "lengths_Å": {"Cl146–H145": 1.32, "Si12–H145": 2.32, "Si12–Cl146": 3.64, "Si11–Cl146": 5.01}, "stiff_vibrations_per_cm": [2357], "bonded_neighbours_Å": {"Si11": "Si12 2.30, Ge27 2.39, Ge23 2.39", "Si12": "Si11 2.30, Ge24 2.45, Ge28 2.45", "H145": "Cl146 1.32", "Cl146": "H145 1.32"}, "loewdin_charges_e": {"Si11": 0.27, "Si12": -0.07, "H145": 0.21, "Cl146": -0.24, "mean of all atoms": 0.03}, "gap_eV": {"r²SCAN+rVV10": 0.46, "HSE06-D3(BJ)": 0.78}, "dipole_e_Å": -0.85}, {"state": "the surface after the step", "is": "a minimum", "bonded_neighbours_Å": {"Si11": "Si12 2.34, Ge23 2.45, Ge27 2.45", "Si12": "Si11 2.34, Ge24 2.40, Ge28 2.40"}, "loewdin_charges_e": {"Si11": -0.07, "Si12": 0.26, "mean of all atoms": 0.03}, "gap_eV": {"r²SCAN+rVV10": 0.48, "HSE06-D3(BJ)": 0.82}, "band_edges_from_the_vacuum_eV": {"r²SCAN+rVV10": {"highest_filled": -5.23, "lowest_empty": -4.75}, "HSE06-D3(BJ)": {"highest_filled": -5.36, "lowest_empty": -4.54}}, "dipole_e_Å": -0.45}, {"state": "the leaving gas", "is": "a molecule of HCl", "lengths_Å": {"Cl146–H145": 1.28}, "stiff_vibrations_per_cm": [2972], "bonded_neighbours_Å": {"H145": "Cl146 1.28", "Cl146": "H145 1.28"}, "loewdin_charges_e": {"H145": 0.28, "Cl146": -0.19, "mean of all atoms": 0.05}, "homo_lumo_gap_eV": {"r²SCAN+rVV10": 7.77, "HSE06-D3(BJ)": 8.29}}]}, "structures": {"about": "Positions in Å of the reacting groups and the atoms that hold them, with the vacuum along +z. The slab is periodic in its plane, so two bonded atoms may be printed a cell apart. The minima and saddles are r²SCAN+rVV10's.", "the path's start": "Si11 8.86 8.00 15.28; Si12 11.27 8.00 15.29; Ge23 8.13 6.03 14.08; Ge24 11.86 5.96 14.13; Ge27 8.13 9.97 14.08; Ge28 11.86 10.05 14.12; H145 11.70 8.00 16.71; Cl146 8.12 8.00 17.21", "the path's end": "Si11 9.16 8.00 14.81; Si12 11.36 8.00 15.45; Ge23 8.09 5.98 14.12; Ge24 11.87 5.98 14.16; Ge27 8.09 10.03 14.12; Ge28 11.87 10.02 14.16; H145 11.61 8.16 17.75; Cl146 11.81 8.30 19.05"}, "run_times": ["relaxations with the learned potential PET-MAD and D3(BJ) (146 atoms): 40 s on 8 vCPUs (AMD EPYC).", "r²SCAN+rVV10 relaxation in our DFT code, with the learned potential PET-MAD choosing the steps, 5 runs (144 to 146 atoms): 78 to 938 s each on 16 vCPUs (AMD EPYC, AMD EPYC 9755, Intel Xeon).", "r²SCAN+rVV10 single point in our DFT code, with a search for lower electronic states, 8 runs (144 to 146 atoms): 330 to 1,098 s each on 16 vCPUs (AMD EPYC, AMD EPYC 9755, Intel Xeon, Intel Xeon 6975P-C).", "search for the step's paths with the learned potential PET-MAD and D3(BJ) (146 atoms): 2,975 s on 16 vCPUs (AMD EPYC).", "r²SCAN+rVV10 search for saddles and their ends in our DFT code, with the learned potential PET-MAD choosing the steps (146 atoms): 24,001 s on 16 vCPUs (Intel Xeon).", "r²SCAN+rVV10 relaxation of a molecule in our DFT code, with the learned potential PET-MAD choosing the steps (2 atoms): 23 s on 8 vCPUs (Intel Xeon).", "r²SCAN+rVV10 single point of a molecule in our DFT code, with a search for lower electronic states (2 atoms): 42 s on 8 vCPUs (Intel Xeon).", "rev-vdW-DF2 single point of a molecule in our DFT code, with a search for lower electronic states (2 atoms): 28 s on 8 vCPUs (Intel Xeon).", "RPBE single point of a molecule in our DFT code, with a search for lower electronic states (2 atoms): 11 s on 8 vCPUs (Intel Xeon).", "HSE06-D3(BJ) single point of a molecule in our DFT code, with a search for lower electronic states (2 atoms): 20 s on 8 vCPUs (Intel Xeon).", "rev-vdW-DF2 single point in our DFT code, with a search for lower electronic states (146 atoms): 154 s on 16 vCPUs (AMD EPYC).", "RPBE single point in our DFT code, with a search for lower electronic states (146 atoms): 124 s on 16 vCPUs (AMD EPYC).", "a run of our DFT code that needed more memory, 2 runs (144 to 146 atoms): 446 to 698 s each on 16 vCPUs (AMD EPYC).", "HSE06-D3(BJ) single point in our DFT code, with a search for lower electronic states (146 atoms): 907 s on 32 vCPUs (Intel Xeon).", "rev-vdW-DF2 single points on 2 structures in our DFT code, with a search for lower electronic states (146 atoms): 427 s on 16 vCPUs (Intel Xeon).", "RPBE single points on 2 structures in our DFT code, with a search for lower electronic states (146 atoms): 509 s on 16 vCPUs (Intel Xeon).", "HSE06-D3(BJ) single points on 2 structures in our DFT code, with a search for lower electronic states (146 atoms): 3,028 s on 32 vCPUs (Intel Xeon).", "r²SCAN+rVV10 force constants by finite differences in our DFT code, 3 runs (144 to 146 atoms): 1,018 to 3,246 s each on 16 vCPUs (AMD EPYC, Intel Xeon).", "r²SCAN+rVV10 force constants by finite differences in our DFT code (2 atoms): 56 s on 8 vCPUs (Intel Xeon)."]}